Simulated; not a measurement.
{"formula": "SrCl2·2H2O", "space_group": "C2/c", "property": "phonon spectrum", "method": {"name": "harmonic phonons by finite displacements in r²SCAN+rVV10", "program": "The DFT code for the forces and phonopy 4.13 for the interpolation, with our own scripts for the force constants and sums", "known_error": "In our tests of r²SCAN on insulators without moments, the highest optical frequency at Γ, without any longitudinal shift, was typically 1.3% from the measured one (91 crystals) and the entropy at 298 K 1.2% (62), with nine in ten within about 6 and 4%, but one soft polar mode was 30% too low."}, "notes": ["The force constants are from frozen waves at 6 distinct wavevectors, on a superlattice that is at least 12 Å across.", "The LO–TO splitting is from Born charges and ε∞ found by perturbation theory with r²SCAN.", "The optical frequencies at Γ are without the shift of the longitudinal modes.", "The sums over the modes are given whether or not the crystal survives to each temperature, and leave out anharmonicity and thermal expansion.", "An instability between the calculated wavevectors could be missed, as could a weak one to a uniform strain.", "The Debye temperature is that of a Debye spectrum with the same mean frequency, and can lie far from the usual one, which rests on the sound waves.", "The dispersion's lines are in the reciprocal axes of the conventional cell, and run from Γ up to the wave that doubles the primitive cell. A point with * is interpolated, which is least sure for the lowest branches, and can make a real mode imaginary. At ζ = 0 the longitudinal modes have their shift for that direction.", "Wavevectors q are in the reciprocal axes of the conventional cell.", "The remaining notes are on the crystal's structure and ground state.", "The gap in r²SCAN+rVV10 is typically 20 to 30% too narrow, by our tests."], "caution": "Some of these results are doubtful; see the notes after them.", "values": {"has_imaginary_modes": false, "highest_frequency_cm-1": 3602, "optical_frequencies_at_gamma_cm-1": [47, 96, 106, 119, 120, 122, 123, 127, 134, 140, 141, 154, 166, 186, 196, 201, 202, 208, 208, 210, 213, 220, 238, 263, 266, 302, 308, 472, 513, 520, 554, 571, 573, 614, 647, 737, 738, 745, 782, 1602, 1617, 1647, 1648, 3332, 3334, 3339, 3340, 3555, 3556, 3558, 3565], "highest_longitudinal_frequency_at_gamma_cm-1": 3602, "frequencies_at_zone_boundary_cm-1": {"q = (1/2, 1/2, 0)": [37, 59, 76, 83, 95, 96, 106, 110, 120, 120, 127, 138, 143, 150, 159, 170, 178, 188, 196, 202, 204, 212, 213, 218, 228, 246, 259, 279, 297, 307, 482, 506, 526, 554, 570, 577, 634, 636, 740, 742, 764, 771, 1608, 1612, 1649, 1655, 3332, 3335, 3348, 3352, 3554, 3554, 3566, 3570], "q = (1, 0, 0)": [37, 41, 49, 82, 99, 100, 102, 112, 118, 126, 136, 143, 144, 149, 157, 161, 177, 180, 205, 206, 209, 214, 214, 226, 230, 234, 271, 277, 298, 301, 496, 506, 529, 530, 567, 587, 607, 635, 736, 746, 747, 785, 1611, 1623, 1634, 1657, 3328, 3333, 3341, 3349, 3553, 3554, 3558, 3591], "q = (1, 0, 1/2)": [42, 42, 71, 71, 95, 95, 114, 114, 121, 121, 132, 132, 142, 142, 167, 167, 179, 179, 202, 202, 208, 208, 222, 222, 230, 230, 276, 276, 300, 300, 498, 498, 529, 529, 596, 596, 610, 610, 743, 743, 773, 773, 1616, 1616, 1646, 1646, 3331, 3331, 3351, 3351, 3554, 3554, 3565, 3565], "q = (1/2, 1/2, 1/2)": [49, 50, 64, 74, 102, 105, 108, 111, 112, 120, 122, 138, 149, 157, 167, 176, 179, 189, 194, 202, 205, 211, 212, 223, 227, 234, 265, 273, 297, 303, 485, 505, 529, 543, 592, 607, 617, 627, 740, 743, 760, 768, 1604, 1617, 1644, 1658, 3329, 3339, 3339, 3357, 3553, 3558, 3562, 3568], "q = (0, 0, 1/2)": [51, 51, 79, 79, 103, 103, 106, 106, 116, 116, 136, 136, 145, 145, 161, 161, 182, 182, 203, 203, 204, 204, 224, 224, 233, 233, 269, 269, 306, 306, 486, 486, 553, 553, 593, 593, 628, 628, 745, 745, 778, 778, 1609, 1609, 1648, 1648, 3332, 3332, 3353, 3353, 3555, 3555, 3572, 3572]}, "dispersion_cm-1": {"(ζ, 0, 0)": {"ζ = 0": [0, 0, 0, 47, 96, 106, 119, 122, 123, 126, 127, 140, 141, 145, 166, 186, 190, 196, 201, 202, 208, 208, 210, 217, 224, 238, 264, 266, 302, 308, 472, 513, 528, 554, 571, 574, 614, 647, 737, 738, 745, 782, 1610, 1617, 1647, 1648, 3332, 3334, 3339, 3341, 3555, 3556, 3558, 3591], "ζ = 1/2*": [24, 26, 49, 57, 99, 104, 111, 115, 117, 125, 136, 140, 144, 146, 159, 179, 179, 186, 203, 204, 210, 210, 216, 221, 226, 238, 268, 271, 301, 304, 481, 509, 529, 545, 568, 582, 610, 641, 736, 743, 746, 784, 1614, 1615, 1642, 1653, 3329, 3333, 3340, 3346, 3554, 3555, 3558, 3591], "ζ = 1": [37, 41, 49, 82, 99, 100, 102, 112, 118, 126, 136, 143, 144, 149, 157, 161, 177, 180, 205, 206, 209, 214, 214, 226, 230, 234, 271, 277, 298, 301, 496, 506, 529, 530, 567, 587, 607, 635, 736, 746, 747, 785, 1611, 1623, 1634, 1657, 3328, 3333, 3341, 3349, 3553, 3554, 3558, 3591]}, "(0, ζ, 0)": {"ζ = 0": [0, 0, 0, 47, 96, 106, 119, 120, 123, 123, 134, 140, 141, 145, 154, 166, 196, 201, 202, 207, 208, 210, 211, 213, 220, 251, 263, 269, 302, 308, 472, 513, 520, 571, 572, 573, 636, 647, 737, 738, 745, 797, 1602, 1618, 1647, 1648, 3332, 3339, 3340, 3369, 3555, 3556, 3560, 3565], "ζ = 1/2*": [30, 63, 76, 85, 91, 97, 104, 111, 117, 120, 126, 136, 140, 150, 164, 170, 179, 189, 197, 201, 207, 210, 211, 223, 224, 247, 260, 278, 298, 308, 481, 512, 520, 556, 570, 577, 635, 636, 739, 743, 767, 768, 1604, 1617, 1646, 1656, 3332, 3335, 3343, 3358, 3554, 3555, 3563, 3572], "ζ = 1": [37, 41, 49, 82, 99, 100, 102, 112, 118, 126, 136, 143, 144, 149, 157, 161, 177, 180, 205, 206, 209, 214, 214, 226, 230, 234, 271, 277, 298, 301, 496, 506, 529, 530, 567, 587, 607, 635, 736, 746, 747, 785, 1611, 1623, 1634, 1657, 3328, 3333, 3341, 3349, 3553, 3554, 3558, 3591]}, "(0, 0, ζ)": {"ζ = 0": [0, 0, 0, 47, 96, 106, 119, 122, 123, 126, 127, 138, 140, 141, 166, 170, 186, 196, 201, 202, 208, 208, 210, 220, 238, 247, 266, 268, 302, 308, 472, 513, 541, 554, 571, 604, 614, 647, 738, 745, 774, 782, 1602, 1617, 1647, 1648, 3332, 3334, 3339, 3367, 3555, 3556, 3558, 3589], "ζ = 1/4*": [28, 41, 56, 63, 98, 102, 111, 116, 120, 121, 133, 137, 142, 144, 162, 176, 179, 190, 198, 202, 207, 207, 217, 222, 235, 243, 267, 269, 303, 308, 476, 502, 547, 554, 579, 607, 611, 643, 741, 746, 775, 781, 1604, 1614, 1648, 1648, 3332, 3332, 3343, 3363, 3554, 3556, 3562, 3583], "ζ = 1/2": [51, 51, 79, 79, 103, 103, 106, 106, 116, 116, 136, 136, 145, 145, 161, 161, 182, 182, 203, 203, 204, 204, 224, 224, 233, 233, 269, 269, 306, 306, 486, 486, 553, 553, 593, 593, 628, 628, 745, 745, 778, 778, 1609, 1609, 1648, 1648, 3332, 3332, 3353, 3353, 3555, 3555, 3572, 3572]}}, "density_of_states": {"bin_width_cm-1": 200, "percent_of_modes": [35, 21, 11, 11, 0, 0, 0, 0, 7, 0, 0, 0, 0, 0, 0, 0, 7, 7]}, "mean_frequency_cm-1": 864, "mean_frequency_by_element_cm-1": {"Sr": 114, "O": 390, "H": 1646, "Cl": 148}, "debye_temperature_of_the_mean_frequency_K": 1657, "widest_gap_cm-1": 1670, "branch_groups": [{"branches": 26, "range_cm-1": [0, 251], "kinetic_energy_percent": {"Cl": 44, "O": 29, "Sr": 22}}, {"branches": 2, "range_cm-1": [259, 279], "kinetic_energy_percent": {"O": 69, "Cl": 16}}, {"branches": 2, "range_cm-1": [297, 308], "kinetic_energy_percent": {"O": 78}}, {"branches": 8, "range_cm-1": [472, 647], "kinetic_energy_percent": {"H": 94}}, {"branches": 4, "range_cm-1": [735, 797], "kinetic_energy_percent": {"H": 94}}, {"branches": 2, "range_cm-1": [1602, 1623], "kinetic_energy_percent": {"H": 93}}, {"branches": 2, "range_cm-1": [1634, 1658], "kinetic_energy_percent": {"H": 94}}, {"branches": 4, "range_cm-1": [3328, 3376], "kinetic_energy_percent": {"H": 94}}, {"branches": 4, "range_cm-1": [3553, 3602], "kinetic_energy_percent": {"H": 94}}], "zero_point_energy_meV_per_atom": 160.7, "vibrational_free_energy_meV_per_atom": {"50 K": 160, "100 K": 158, "200 K": 147, "298 K": 130, "600 K": 46, "1000 K": -111}, "vibrational_entropy_J_per_K_mol_atoms": {"50 K": 2.1, "100 K": 6.5, "200 K": 14.3, "298 K": 20.1, "600 K": 32.3, "1000 K": 42.5}, "isochoric_heat_capacity_J_per_K_mol_atoms": {"50 K": 4.0, "100 K": 8.8, "200 K": 13.5, "298 K": 15.8, "600 K": 18.9, "1000 K": 20.8}, "isochoric_specific_heat_at_298_K_J_per_g_K": 0.732, "mean_on_site_force_constant_N_per_m": {"Sr": 93, "O": 542, "H": 259, "Cl": 54}, "rms_displacement_along_one_axis_at_298_K_Å": {"Sr": 0.146, "O": 0.15, "H": 0.209, "Cl": 0.148}, "rms_displacement_along_one_axis_at_0_K_Å": {"Sr": 0.049, "O": 0.073, "H": 0.148, "Cl": 0.062}, "rms_displacement_by_axis_at_298_K_Å": {"Sr": {"a": 0.199, "b": 0.111, "c": 0.11}, "O": {"a": 0.161, "b": 0.132, "c": 0.154}, "H": {"a": 0.209, "b": 0.198, "c": 0.222}, "Cl": {"a": 0.182, "b": 0.136, "c": 0.122}}}, "measured": ["Measured: heat capacity 38.3 cal/(mol K) for SrCl2(H2O)2 (277 to 366 K).", "Measured: heat capacity 38.3 cal/(mol K) for SrCl2(H2O)2 (276 to 366 K, mean over temperature range).", "Measured: standard entropy 218 J/(mol K) for SrCl2(H2O)2 (298 K).", "Measured: standard entropy 217.57 J/(mol K) for SrCl2(H2O)2 (298 K)."], "structure": {"cell": {"a": 11.596, "b": 6.359, "c": 6.633, "beta": 106.23}, "sites": [["Sr", "4e", 0, 0.2391, 0.25], ["O", "8f", 0.1094, 0.0837, 0.9734], ["H", "8f", 0.1222, 0.1966, 0.8799], ["H", "8f", 0.1904, 0.0466, 0.057], ["Cl", "8f", 0.1477, 0.4068, 0.6564]], "relaxed_in": "r²SCAN+rVV10", "starting_structure": "a measured one, of the deuterated compound, from the Crystallography Open Database"}, "ground_state": {"method": "r²SCAN+rVV10", "program": "dft", "energy_above_hull_meV_per_atom": 0, "magnetic_order": "none"}, "notes_on_the_results": {"notes": ["The zone's boundary is listed only where a wave doubles the cell. The softest mode there has 59% of its kinetic energy on Sr and 30% on Cl, and moves the atoms mostly along a.", "The displacements are rough, since they rest on long waves that slide layers, chains or molecules past one another."]}, "run_times": {"this_property": ["r²SCAN+rVV10 single point (18 atoms, 48 k-points): 12 s on 4 vCPUs (AMD EPYC).", "r²SCAN+rVV10 single point, 127 runs: from 5 s (18 atoms, 48 k-points) to 16 s (36 atoms, 24 k-points) on 16 vCPUs (AMD EPYC), summing to 20 min.", "r²SCAN DFPT permittivity and Born charges with their ground state (18 atoms, 48 k-points, further k-points of its own for the field's response): 13 s on 16 vCPUs (AMD EPYC).", "phonopy, phonon spectrum and thermal properties from given force constants (18 atoms): 10 s on 4 vCPUs (AMD EPYC).", "phonopy, phonon density of states from given force constants (18 atoms): 6 s on 4 vCPUs (AMD EPYC).", "phonopy, phonon dispersion from given force constants (18 atoms): 2 s on 4 vCPUs (AMD EPYC).", "Together these used 5.5 vCPU-hours."]}}